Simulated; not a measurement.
{"formula": "Tl2PbSnCl6", "space_group": "P2_1/c", "property": "orbital make-up of the electronic states", "method": {"name": "r²SCAN+rVV10, with Löwdin's projections of the states", "program": "our DFT code", "known_error": "In our tests on 61 crystals, our DFT code and VASP agreed within 0.05 eV on a centre and 1 point on a share nine times in ten, but another choice of orbitals often changes a share by 10 to 60% of itself, and typically moves a centre by 0.1 eV, or by 0.3 for an early metal's d and 0.7 for a metal's p."}, "notes": ["Our DFT code projects the states on free atoms' orbitals, made orthogonal by Löwdin's method, and our own script averages over energy, so counts and shares are approximate.", "A shell's centre is the mean energy of the middle 80% of its filled states, over all its element's atoms, and its marks are the means around their 10% and 90% points. Its count includes its share of the bonds, so a formally empty shell has one too.", "Energies are from the valence-band top, and states are counted down to −17 eV. A shell may have gaps between its marks, so its centre is a mean and needn't be a level. Weight in a distant band can pull a mark far out, and the centre too.", "The shares of the highest filled and the lowest empty state are means over any states that are degenerate with them. Those within 0.3 eV can differ, since a flatter band nearby can outweigh that state.", "The rest of the states lies in shells that aren't named, such as most elements' outer s, or in no orbital, as between the atoms.", "These states are calculated without spin–orbit coupling, which would split Pb 6p, Sn 5p and Tl 6p.", "The remaining notes are on the crystal's structure and ground state.", "Without spin–orbit coupling, the gap in r²SCAN+rVV10 of a halide of Tl or Pb is typically about 10% too narrow.", "With spin–orbit coupling a gap in r²SCAN+rVV10 is usually too narrow, so it needn't be nearer the real one than the gap without."], "values": {"filled_shells": {"Tl 6s": {"electrons_per_atom": 2.0, "centre_eV": -4.19, "lower_mark_eV": -5.6, "upper_mark_eV": -1.6}, "Tl 6p": {"electrons_per_atom": 0.7, "centre_eV": null, "lower_mark_eV": null, "upper_mark_eV": -2.6}, "Pb 6s": {"electrons_per_atom": 2.0, "centre_eV": -7.13, "lower_mark_eV": -8.9, "upper_mark_eV": -1.8}, "Pb 6p": {"electrons_per_atom": 1.3, "centre_eV": null, "lower_mark_eV": null, "upper_mark_eV": -2.4}, "Sn 5s": {"electrons_per_atom": 1.9, "centre_eV": -5.01, "lower_mark_eV": -8.1, "upper_mark_eV": -0.7}, "Sn 5p": {"electrons_per_atom": 1.3, "centre_eV": null, "lower_mark_eV": null, "upper_mark_eV": -3.0}, "Cl 3p": {"electrons_per_atom": 5.4, "centre_eV": -3.09, "lower_mark_eV": -4.9, "upper_mark_eV": -1.8}}, "shares_within_0.3_eV_of_the_valence_band_top_percent": {"Cl 3p": 59, "Sn 5s": 26, "Pb 6s": 9, "Pb 6p": 2, "Sn 5p": 1, "Tl 6p": 1, "the rest": 1}, "shares_within_0.3_eV_of_the_conduction_band_bottom_percent": {"Pb 6p": 32, "Sn 5p": 31, "Tl 6p": 16, "Cl 3p": 7, "the rest": 13}, "shares_of_the_highest_filled_state_percent": {"Cl 3p": 62, "Sn 5s": 27, "Pb 6s": 10, "Tl 6p": 1, "the rest": 1}, "shares_of_the_lowest_empty_state_percent": {"Pb 6p": 41, "Sn 5p": 40, "Cl 3p": 5, "Tl 6p": 4, "the rest": 10}}, "structure": {"cell": {"a": 6.974, "b": 8.054, "c": 12.811, "beta": 122.91}, "sites": [["Tl", "4e", 0.2933, 0.0926, 0.7504], ["Pb", "2a", 0, 0, 0], ["Sn", "2d", 0.5, 0, 0.5], ["Cl", "4e", 0.13, 0.0348, 0.2528], ["Cl", "4e", 0.219, 0.6812, 0.0549], ["Cl", "4e", 0.3972, 0.1866, 0.056]], "relaxed_in": "r²SCAN+rVV10", "starting_structure": "a calculated one from the Alexandria database"}, "ground_state": {"method": "r²SCAN+rVV10", "program": "our DFT code", "energy_above_hull_meV_per_atom": 42, "magnetic_order": "none"}, "notes_on_the_results": {"notes": ["Part of Tl 6p lies far down, among the s bands, which pull its lower mark down to −15.5 eV, and can pull its centre too, which comes out at −5.80 eV, so neither is given as a value.", "Part of Pb 6p lies far down, among the s bands, which pull its lower mark down to −15.4 eV, and can pull its centre too, which comes out at −5.68 eV, so neither is given as a value.", "Part of Sn 5p lies far down, among the s bands, which pull its lower mark down to −15.4 eV, and can pull its centre too, which comes out at −5.69 eV, so neither is given as a value."]}, "run_times": {"this_property": ["Our DFT code, r²SCAN+rVV10 single point with density of states (20 atoms, 36 k-points, 336-point k-mesh for the density of states): 31 s on 16 vCPUs (AMD EPYC)."]}}